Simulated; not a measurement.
{"formula": "CuAgZn2", "space_group": "I-4m2", "property": "orbital make-up of the electronic states", "method": {"name": "r²SCAN, with Löwdin's projections of the states", "program": "our DFT code", "known_error": "In our tests on 61 crystals, our DFT code and VASP agreed within 0.05 eV on a centre and 1 point on a share nine times in ten, but another choice of orbitals often changes a share by 10 to 60% of itself, and typically moves a centre by 0.1 eV, or by 0.3 for an early metal's d and 0.7 for a metal's p."}, "notes": ["Our DFT code projects the states on free atoms' orbitals, made orthogonal by Löwdin's method, and our own script averages over energy, so counts and shares are approximate.", "A shell's centre is the mean energy of the middle 80% of its filled states, over all its element's atoms, and its marks are the means around their 10% and 90% points. Its count includes its share of the bonds, so a formally empty shell has one too.", "In our tests against measurement (in arXiv:1505.05245 and arXiv:2007.11150), r²SCAN put the d states of Zn and Cd 1.6 to 3.2 eV too high.", "Energies are from the Fermi level, and states are counted down to −12 eV, or −17 for Zn 3d. A shell may have gaps between its marks, so its centre is a mean and needn't be a level. Weight in a distant band can pull a mark far out, and the centre too.", "Densities of states are of both spins, and are converged to about 5%, except beside narrow peaks and in dips. Those at the Fermi level are averaged over about 0.1 eV, so beside a steep edge they take in its tail."], "caution": "Some of these results are doubtful; see the notes after them.", "structure": {"cell": {"a": 3.735, "c": 8.058}, "sites": [["Cu", "2a", 0, 0, 0], ["Ag", "2c", 0, 0.5, 0.25], ["Zn", "2b", 0, 0, 0.5], ["Zn", "2d", 0, 0.5, 0.75]], "relaxed_in": "r²SCAN", "starting_structure": "a calculated one from the Alexandria database"}, "values": {"filled_shells": {"Cu 3d": {"electrons_per_atom": 9.8, "centre_eV": -3.06, "lower_mark_eV": -4.2, "upper_mark_eV": -2.4}, "Ag 4d": {"electrons_per_atom": 9.8, "centre_eV": -5.61, "lower_mark_eV": -7.1, "upper_mark_eV": -4.2}, "Zn 3d": {"electrons_per_atom": 10.0, "centre_eV": -7.76, "lower_mark_eV": -8.2, "upper_mark_eV": -6.9}}, "states_at_the_fermi_level_per_eV_per_atom": 0.22, "mean_states_per_eV_per_atom_in_ranges_from_the_fermi_level": {"−1.5 to 0 eV": 0.29, "−0.3 to 0 eV": 0.25, "0 to 0.3 eV": 0.2, "0 to 1.5 eV": 0.2}, "shares_at_the_fermi_level_percent": {"Cu 3d": 6, "Ag 4d": 3, "Zn 3d": 1, "the rest": 89}, "states_at_the_fermi_level_per_eV_per_atom_of_its_element": {"Cu 3d": 0.057, "Ag 4d": 0.031, "Zn 3d": 0.005}}, "ground_state": {"method": "r²SCAN", "program": "our DFT code", "energy_above_hull_meV_per_atom": 64, "magnetic_order": "none"}, "notes_on_the_results": {"notes": ["Within 1.5 eV of the Fermi level the density of states, per eV and atom and averaged over about 0.1 eV, is highest (0.32) at the lower end of that range. Within 1.5 eV of the Fermi level it is lowest (0.17) at +0.50 eV.", "The rest of the states lies in shells that aren't named, such as most elements' outer s, or in no orbital, as between the atoms. At the Fermi level it is so large that the named shells are a poor description. Most metals' empty p shells aren't projected on, so their neighbours' counts and shares take in part of that weight.", "The remaining notes are on the crystal's structure and ground state.", "Another structure of this formula, one from Alexandria in space group P4/mmm, lies 39 meV per atom below the crystal."]}, "run_times": {"this_property": ["Our DFT code, r²SCAN single point with density of states (4 atoms, 11×11×11 k-mesh, 19×19×19 k-mesh for the density of states): 32 s on 4 vCPUs (Intel Xeon)."]}}